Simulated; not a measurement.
{"material": "amorphous Sr₀.₆Ti₀.₄O₁.₀₂N₀.₂₅ on 4H-SiC", "family": "amorphous insulators on GaN and silicon carbide", "design": {"channel": "4H-SiC", "host": "Sr", "guest": "Ti", "share": 0.4, "nitrogen": 0.2}, "what": "one periodic stack of amorphous Sr₀.₆Ti₀.₄O₁.₀₂N₀.₂₅ and 4H-SiC(0001), with two interfaces", "formula": "Sr27Ti18C120H24N14O54Si120", "method": "Quenched from the melt with the learned potential PET-MAD, and partly relaxed in r²SCAN with the channel's inner planes held. The barriers use this stack's line-up, HSE06 edges for the channel, and dielectric-dependent PBE0 edges for the vibrating glass. The channel is two mirrored halves, whose backs are capped with hydrogen and face each other across a gap.", "check_against_measurements": {"summary": "Barriers for holes were compared with 18 photoemission values from three groups, mostly of simple oxides on GaN. A change of insulator within one group's values was 0.63 eV off, against 1.03 eV for predicting no change, but among the metal oxides alone it was hardly better than predicting no change. Barriers for electrons failed the same check (1.6 eV off, no better than no change), and oxynitrides, the interface's own dipole and the other properties are unchecked.", "properties": {"barrier for holes": {"bar": "missed, with an error in a change of 0.63 eV, where 0.5 was allowed and predicting no change gives 1.03", "least_change_taken_as_resolved": "0.65 eV"}}, "failed": {"barrier for electrons": "an error in a change of 1.63 eV, against a bar of 0.50 and 1.60 for predicting no change"}}, "known_limit": "Against 12 measured cases on GaN and SiC, ten of this method's conduction edges were within about 0.8 eV, as often high as low. MgO's was about 3 eV too low, and that of an oxide of Al and Ti 1.5 eV too high. So a change in the barrier for electrons between insulators was no better than predicting none.", "caveats": ["By our own rule, a cell is partly crystallised if its cations' strongest Bragg peak is over half a perfect crystal's. Glassy ones have 0.15 to 0.4 of it, and some lie between.", "The hybrid's gaps of these glasses can miss those of real films by about 2 eV either way. Silica's is 9.9 eV against a measured 8.9 (Afanas'ev and Stesmans, 2000), and MgO's barriers on GaN are 2.3 eV for holes and 0.1 for electrons, against a measured 1.2 and 2.8 (Supardan and colleagues, 2019)."], "quench_ps": 13.8, "partly_crystallised": false, "strongest_bragg_peak_of_the_cations": 0.319, "barriers_ev": {"electrons": 0.538, "holes": 1.05}, "r2scan_gap_at_one_k_point_ev": 0.682, "largest_force_left_ev_angstrom": 0.144, "structure_from_learned_potential": {"lattice_angstrom": [[9.228, 5.328, 0.0], [-9.228, 5.328, 0.0], [0.0, 0.0, 49.044]], "sites_fractional": [["Si", 0.9977, 0.5019, 0.5508], ["Si", 0.1676, 0.8547, 0.5612], ["Si", 0.9947, 0.0002, 0.5597], ["Si", 0.1652, 0.3383, 0.5614], ["Si", 0.3315, 0.6676, 0.5622], ["Si", 0.3317, 0.1686, 0.5514], ["Si", 0.4988, 0.502, 0.562], ["Si", 0.6646, 0.8345, 0.5605], ["Si", 0.5039, 0.0005, 0.557], ["Si", 0.6615, 0.3297, 0.56], ["Si", 0.8422, 0.6696, 0.5603], ["Si", 0.8277, 0.1675, 0.5552], ["C", 0.1652, 0.6743, 0.5486], ["C", 0.3373, 0.0035, 0.545], ["C", 0.1637, 0.1692, 0.547], ["C", 0.3323, 0.502, 0.5477], ["C", 0.4969, 0.8299, 0.5463], ["C", 0.4993, 0.3372, 0.5462], ["C", 0.6691, 0.6677, 0.5485], ["C", 0.8302, 0.0005, 0.5457], ["C", 0.6639, 0.169, 0.5441], ["C", 0.8282, 0.4973, 0.5457], ["C", 0.9995, 0.8383, 0.5457], ["C", 0.9999, 0.3346, 0.5452], ["Si", 0.1672, 0.669, 0.5078], ["Si", 0.3337, 0.9998, 0.5065], ["Si", 0.1657, 0.1673, 0.5072], ["Si", 0.3339, 0.501, 0.5087], ["Si", 0.4997, 0.8317, 0.5078], ["Si", 0.5004, 0.3348, 0.5071], ["Si", 0.667, 0.6675, 0.5088], ["Si", 0.832, 0.9985, 0.5074], ["Si", 0.6659, 0.167, 0.5065], ["Si", 0.8316, 0.4994, 0.5068], ["Si", 0.9994, 0.8341, 0.5078], ["Si", 0.0006, 0.3334, 0.5064], ["C", 0.1667, 0.5, 0.4947], ["C", 0.3333, 0.8333, 0.4947], ["C", 0.1667, 1.0, 0.4947], ["C", 0.3333, 0.3333, 0.4947], ["C", 0.5, 0.6667, 0.4947], ["C", 0.5, 0.1667, 0.4947], ["C", 0.6667, 0.5, 0.4947], ["C", 0.8333, 0.8333, 0.4947], ["C", 0.6667, 1.0, 0.4947], ["C", 0.8333, 0.3333, 0.4947], ["C", 0.0, 0.6667, 0.4947], ["C", 0.0, 0.1667, 0.4947], ["Si", 0.1667, 0.5, 0.4561], ["Si", 0.3333, 0.8333, 0.4561], ["Si", 0.1667, 1.0, 0.4561], ["Si", 0.3333, 0.3333, 0.4561], ["Si", 0.5, 0.6667, 0.4561], ["Si", 0.5, 0.1667, 0.4561], ["Si", 0.6667, 0.5, 0.4561], ["Si", 0.8333, 0.8333, 0.4561], ["Si", 0.6667, 1.0, 0.4561], ["Si", 0.8333, 0.3333, 0.4561], ["Si", 0.0, 0.6667, 0.4561], ["Si", 0.0, 0.1667, 0.4561], ["C", 0.1667, 0.6667, 0.4432], ["C", 0.3333, 0.0, 0.4432], ["C", 0.1667, 0.1667, 0.4432], ["C", 0.3333, 0.5, 0.4432], ["C", 0.5, 0.8333, 0.4432], ["C", 0.5, 0.3333, 0.4432], ["C", 0.6667, 0.6667, 0.4432], ["C", 0.8333, 0.0, 0.4432], ["C", 0.6667, 0.1667, 0.4432], ["C", 0.8333, 0.5, 0.4432], ["C", 0.0, 0.8333, 0.4432], ["C", 0.0, 0.3333, 0.4432], ["Si", 0.1667, 0.6667, 0.4047], ["Si", 0.3333, 0.0, 0.4047], ["Si", 0.1667, 0.1667, 0.4047], ["Si", 0.3333, 0.5, 0.4047], ["Si", 0.5, 0.8333, 0.4047], ["Si", 0.5, 0.3333, 0.4047], ["Si", 0.6667, 0.6667, 0.4047], ["Si", 0.8333, 0.0, 0.4047], ["Si", 0.6667, 0.1667, 0.4047], ["Si", 0.8333, 0.5, 0.4047], ["Si", 0.0, 0.8333, 0.4047], ["Si", 0.0, 0.3333, 0.4047], ["C", 1.0, 0.5, 0.392], ["C", 0.1667, 0.8333, 0.392], ["C", 0.0, 0.0, 0.392], ["C", 0.1667, 0.3333, 0.392], ["C", 0.3333, 0.6667, 0.392], ["C", 0.3333, 0.1667, 0.392], ["C", 0.5, 0.5, 0.392], ["C", 0.6667, 0.8333, 0.392], ["C", 0.5, 1.0, 0.392], ["C", 0.6667, 0.3333, 0.392], ["C", 0.8333, 0.6667, 0.392], ["C", 0.8333, 0.1667, 0.392], ["Si", 1.0, 0.5, 0.3534], ["Si", 0.1667, 0.8333, 0.3534], ["Si", 0.0, 0.0, 0.3534], ["Si", 0.1667, 0.3333, 0.3534], ["Si", 0.3333, 0.6667, 0.3534], ["Si", 0.3333, 0.1667, 0.3534], ["Si", 0.5, 0.5, 0.3534], ["Si", 0.6667, 0.8333, 0.3534], ["Si", 0.5, 1.0, 0.3534], ["Si", 0.6667, 0.3333, 0.3534], ["Si", 0.8333, 0.6667, 0.3534], ["Si", 0.8333, 0.1667, 0.3534], ["C", 0.1667, 0.6667, 0.3406], ["C", 0.3333, 0.0, 0.3406], ["C", 0.1667, 0.1667, 0.3406], ["C", 0.3333, 0.5, 0.3406], ["C", 0.5, 0.8333, 0.3406], ["C", 0.5, 0.3333, 0.3406], ["C", 0.6667, 0.6667, 0.3406], ["C", 0.8333, 0.0, 0.3406], ["C", 0.6667, 0.1667, 0.3406], ["C", 0.8333, 0.5, 0.3406], ["C", 0.0, 0.8333, 0.3406], ["C", 0.0, 0.3333, 0.3406], ["H", 0.1667, 0.6667, 0.3187], ["H", 0.3333, 0.0, 0.3187], ["H", 0.1667, 0.1667, 0.3187], ["H", 0.3333, 0.5, 0.3187], ["H", 0.5, 0.8333, 0.3187], ["H", 0.5, 0.3333, 0.3187], ["H", 0.6667, 0.6667, 0.3187], ["H", 0.8333, 0.0, 0.3187], ["H", 0.6667, 0.1667, 0.3187], ["H", 0.8333, 0.5, 0.3187], ["H", 0.0, 0.8333, 0.3187], ["H", 0.0, 0.3333, 0.3187], ["Si", 0.0012, 0.5209, 0.0031], ["Si", 0.1435, 0.8132, 0.0021], ["Si", 0.0043, 0.9978, 0.9958], ["Si", 0.167, 0.3368, 0.0006], ["Si", 0.3338, 0.6714, 0.9976], ["Si", 0.3335, 0.1734, 0.9993], ["Si", 0.5044, 0.5004, 0.999], ["Si", 0.6702, 0.8363, 0.9979], ["Si", 0.492, 0.9965, 0.9981], ["Si", 0.6635, 0.3269, 0.0012], ["Si", 0.8539, 0.664, 0.003], ["Si", 0.8373, 0.1727, 0.9973], ["C", 0.1736, 0.6692, 0.0151], ["C", 0.3226, 0.9952, 0.0105], ["C", 0.1653, 0.1685, 0.012], ["C", 0.3383, 0.5042, 0.0117], ["C", 0.5014, 0.8339, 0.0115], ["C", 0.5009, 0.3343, 0.0131], ["C", 0.6756, 0.6674, 0.0101], ["C", 0.8379, 0.0047, 0.0104], ["C", 0.6643, 0.1612, 0.012], ["C", 0.8257, 0.4905, 0.0158], ["C", 0.9982, 0.838, 0.0156], ["C", 0.0003, 0.3426, 0.0113], ["Si", 0.1688, 0.6672, 0.0526], ["Si", 0.3308, 0.9987, 0.0505], ["Si", 0.166, 0.1663, 0.0507], ["Si", 0.3346, 0.501, 0.0507], ["Si", 0.5004, 0.8337, 0.0504], ["Si", 0.4998, 0.3338, 0.0514], ["Si", 0.6685, 0.6671, 0.0506], ["Si", 0.8343, 0.0011, 0.0499], ["Si", 0.6664, 0.1648, 0.0508], ["Si", 0.8316, 0.498, 0.0531], ["Si", 0.9999, 0.8353, 0.0526], ["Si", 0.9996, 0.3347, 0.0509], ["C", 0.1667, 0.5, 0.0641], ["C", 0.3333, 0.8333, 0.0641], ["C", 0.1667, 1.0, 0.0641], ["C", 0.3333, 0.3333, 0.0641], ["C", 0.5, 0.6667, 0.0641], ["C", 0.5, 0.1667, 0.0641], ["C", 0.6667, 0.5, 0.0641], ["C", 0.8333, 0.8333, 0.0641], ["C", 0.6667, 1.0, 0.0641], ["C", 0.8333, 0.3333, 0.0641], ["C", 0.0, 0.6667, 0.0641], ["C", 0.0, 0.1667, 0.0641], ["Si", 0.1667, 0.5, 0.1027], ["Si", 0.3333, 0.8333, 0.1027], ["Si", 0.1667, 1.0, 0.1027], ["Si", 0.3333, 0.3333, 0.1027], ["Si", 0.5, 0.6667, 0.1027], ["Si", 0.5, 0.1667, 0.1027], ["Si", 0.6667, 0.5, 0.1027], ["Si", 0.8333, 0.8333, 0.1027], ["Si", 0.6667, 1.0, 0.1027], ["Si", 0.8333, 0.3333, 0.1027], ["Si", 0.0, 0.6667, 0.1027], ["Si", 0.0, 0.1667, 0.1027], ["C", 0.1667, 0.6667, 0.1155], ["C", 0.3333, 0.0, 0.1155], ["C", 0.1667, 0.1667, 0.1155], ["C", 0.3333, 0.5, 0.1155], ["C", 0.5, 0.8333, 0.1155], ["C", 0.5, 0.3333, 0.1155], ["C", 0.6667, 0.6667, 0.1155], ["C", 0.8333, 0.0, 0.1155], ["C", 0.6667, 0.1667, 0.1155], ["C", 0.8333, 0.5, 0.1155], ["C", 0.0, 0.8333, 0.1155], ["C", 0.0, 0.3333, 0.1155], ["Si", 0.1667, 0.6667, 0.154], ["Si", 0.3333, 0.0, 0.154], ["Si", 0.1667, 0.1667, 0.154], ["Si", 0.3333, 0.5, 0.154], ["Si", 0.5, 0.8333, 0.154], ["Si", 0.5, 0.3333, 0.154], ["Si", 0.6667, 0.6667, 0.154], ["Si", 0.8333, 0.0, 0.154], ["Si", 0.6667, 0.1667, 0.154], ["Si", 0.8333, 0.5, 0.154], ["Si", 0.0, 0.8333, 0.154], ["Si", 0.0, 0.3333, 0.154], ["C", 1.0, 0.5, 0.1667], ["C", 0.1667, 0.8333, 0.1667], ["C", 0.0, 0.0, 0.1667], ["C", 0.1667, 0.3333, 0.1667], ["C", 0.3333, 0.6667, 0.1667], ["C", 0.3333, 0.1667, 0.1667], ["C", 0.5, 0.5, 0.1667], ["C", 0.6667, 0.8333, 0.1667], ["C", 0.5, 1.0, 0.1667], ["C", 0.6667, 0.3333, 0.1667], ["C", 0.8333, 0.6667, 0.1667], ["C", 0.8333, 0.1667, 0.1667], ["Si", 1.0, 0.5, 0.2054], ["Si", 0.1667, 0.8333, 0.2054], ["Si", 0.0, 0.0, 0.2054], ["Si", 0.1667, 0.3333, 0.2054], ["Si", 0.3333, 0.6667, 0.2054], ["Si", 0.3333, 0.1667, 0.2054], ["Si", 0.5, 0.5, 0.2054], ["Si", 0.6667, 0.8333, 0.2054], ["Si", 0.5, 1.0, 0.2054], ["Si", 0.6667, 0.3333, 0.2054], ["Si", 0.8333, 0.6667, 0.2054], ["Si", 0.8333, 0.1667, 0.2054], ["C", 0.1667, 0.6667, 0.2182], ["C", 0.3333, 0.0, 0.2182], ["C", 0.1667, 0.1667, 0.2182], ["C", 0.3333, 0.5, 0.2182], ["C", 0.5, 0.8333, 0.2182], ["C", 0.5, 0.3333, 0.2182], ["C", 0.6667, 0.6667, 0.2182], ["C", 0.8333, 0.0, 0.2182], ["C", 0.6667, 0.1667, 0.2182], ["C", 0.8333, 0.5, 0.2182], ["C", 0.0, 0.8333, 0.2182], ["C", 0.0, 0.3333, 0.2182], ["H", 0.1667, 0.6667, 0.24], ["H", 0.3333, 0.0, 0.24], ["H", 0.1667, 0.1667, 0.24], ["H", 0.3333, 0.5, 0.24], ["H", 0.5, 0.8333, 0.24], ["H", 0.5, 0.3333, 0.24], ["H", 0.6667, 0.6667, 0.24], ["H", 0.8333, 0.0, 0.24], ["H", 0.6667, 0.1667, 0.24], ["H", 0.8333, 0.5, 0.24], ["H", 0.0, 0.8333, 0.24], ["H", 0.0, 0.3333, 0.24], ["O", 0.8137, 0.1722, 0.5885], ["N", 0.8116, 0.2837, 0.6885], ["O", 0.205, 0.0299, 0.7355], ["O", 0.9165, 0.8366, 0.6438], ["O", 0.5579, 0.9801, 0.8893], ["N", 0.2746, 0.4806, 0.9159], ["Ti", 0.9368, 0.4386, 0.6636], ["Sr", 0.8989, 0.4364, 0.943], ["N", 0.8771, 0.5731, 0.6665], ["Sr", 0.3399, 0.4969, 0.6301], ["O", 0.8776, 0.6586, 0.5918], ["N", 0.4594, 0.2362, 0.9132], ["Sr", 0.0629, 0.1797, 0.9311], ["O", 0.2429, 0.4892, 0.7662], ["N", 0.3115, 0.6668, 0.963], ["N", 0.5775, 0.0177, 0.6442], ["O", 0.1327, 0.5293, 0.6662], ["Sr", 0.804, 0.7371, 0.9442], ["O", 0.436, 0.3058, 0.7293], ["Sr", 0.3046, 0.164, 0.6883], ["Ti", 0.066, 0.8522, 0.7296], ["O", 0.1341, 0.9974, 0.8497], ["O", 0.4976, 0.4921, 0.5948], ["Sr", 0.2457, 0.9669, 0.9448], ["Ti", 0.6874, 0.6019, 0.8324], ["Sr", 0.8488, 0.908, 0.7977], ["O", 0.8179, 0.2721, 0.8746], ["Ti", 0.7839, 0.8439, 0.7298], ["O", 0.6599, 0.8502, 0.5939], ["N", 0.9525, 0.8766, 0.7022], ["Sr", 0.1247, 0.5238, 0.7198], ["O", 0.5019, 0.4975, 0.9642], ["O", 0.3962, 0.4319, 0.6798], ["Ti", 0.1764, 0.1692, 0.8358], ["O", 0.5927, 0.674, 0.8124], ["O", 0.986, 0.2663, 0.7367], ["N", 0.6489, 0.6782, 0.7128], ["O", 0.4711, 0.0434, 0.696], ["O", 0.5564, 0.2763, 0.6598], ["Ti", 0.3245, 0.5079, 0.9507], ["Ti", 0.7451, 0.0771, 0.8769], ["Sr", 0.5101, 0.6003, 0.7643], ["O", 0.4176, 0.2157, 0.7858], ["Ti", 0.9989, 0.7744, 0.673], ["O", 0.5238, 0.0093, 0.5898], ["Ti", 0.5337, 0.3422, 0.9428], ["O", 0.3828, 0.2778, 0.8424], ["Sr", 0.3605, 0.0503, 0.8766], ["O", 0.6748, 0.4141, 0.8246], ["N", 0.0195, 0.9733, 0.9621], ["O", 0.8515, 0.1934, 0.9637], ["O", 0.0754, 0.1558, 0.8047], ["O", 0.6454, 0.3231, 0.5923], ["Sr", 0.6659, 0.3894, 0.8816], ["Sr", 0.6732, 0.4589, 0.7024], ["O", 0.4743, 0.9966, 0.9654], ["Sr", 0.6541, 0.0057, 0.9384], ["Sr", 0.5067, 0.8463, 0.8294], ["O", 0.3167, 0.663, 0.5949], ["Sr", 0.4267, 0.1257, 0.6178], ["O", 0.7455, 0.9967, 0.7142], ["Ti", 0.6136, 0.1529, 0.6725], ["O", 0.0658, 0.547, 0.8104], ["N", 0.1866, 0.9063, 0.5941], ["O", 0.1255, 0.2689, 0.8574], ["O", 0.6525, 0.6122, 0.8689], ["Sr", 0.8847, 0.5904, 0.7836], ["O", 0.8562, 0.0884, 0.633], ["Ti", 0.9637, 0.2546, 0.6138], ["O", 0.1671, 0.341, 0.9672], ["Ti", 0.5445, 0.2848, 0.755], ["O", 0.8414, 0.0259, 0.902], ["N", 0.9902, 0.6579, 0.9768], ["O", 0.684, 0.8565, 0.7605], ["Ti", 0.6691, 0.0082, 0.6131], ["O", 0.7765, 0.0114, 0.8441], ["Sr", 0.7041, 0.5205, 0.6248], ["O", 0.3747, 0.7803, 0.7869], ["O", 0.5024, 0.0923, 0.8332], ["O", 0.1656, 0.8367, 0.8987], ["O", 0.6715, 0.3297, 0.9678], ["O", 0.6677, 0.8297, 0.9647], ["Sr", 0.893, 0.8701, 0.8705], ["O", 0.1204, 0.7592, 0.703], ["Sr", 0.4926, 0.9195, 0.742], ["Ti", 0.5014, 0.2442, 0.8192], ["O", 0.1609, 0.8506, 0.6493], ["O", 0.3586, 0.2011, 0.9664], ["O", 0.3784, 0.6838, 0.7135], ["Ti", 0.202, 0.6194, 0.782], ["O", 0.313, 0.6892, 0.8588], ["Sr", 0.3394, 0.8097, 0.6726], ["O", 0.7205, 0.4923, 0.9256], ["O", 0.5115, 0.7131, 0.6606], ["O", 0.104, 0.667, 0.7572], ["O", 0.9125, 0.8102, 0.7558], ["N", 0.8766, 0.7266, 0.8274], ["Sr", 0.1841, 0.2288, 0.758], ["O", 0.9895, 0.0045, 0.5924], ["N", 0.6629, 0.2059, 0.7445], ["O", 0.6621, 0.4748, 0.7608], ["N", 0.135, 0.3328, 0.5953], ["Sr", 0.7698, 0.9117, 0.6685], ["Ti", 0.4758, 0.6155, 0.6925], ["Sr", 0.3182, 0.734, 0.9068], ["O", 0.9262, 0.3969, 0.6261], ["Sr", 0.9571, 0.3003, 0.8302], ["O", 0.2077, 0.1226, 0.6364], ["Ti", 0.0798, 0.9553, 0.6212], ["Sr", 0.3612, 0.4889, 0.8695], ["Ti", 0.806, 0.1906, 0.7233], ["Sr", 0.1178, 0.7354, 0.8464], ["Sr", 0.1035, 0.6622, 0.6143]]}, "structure_after_r2scan": {"lattice_angstrom": [[9.228, 5.328, 0.0], [-9.228, 5.328, 0.0], [0.0, 0.0, 49.044]], "sites_fractional": [["Si", 0.9971, 0.4993, 0.551], ["Si", 0.1673, 0.8512, 0.5612], ["Si", 0.9956, 0.9996, 0.5597], ["Si", 0.1687, 0.3348, 0.5605], ["Si", 0.3296, 0.6654, 0.5618], ["Si", 0.3317, 0.1668, 0.5517], ["Si", 0.4987, 0.501, 0.5617], ["Si", 0.6636, 0.8315, 0.5605], ["Si", 0.505, 0.9994, 0.558], ["Si", 0.6619, 0.3292, 0.5608], ["Si", 0.8407, 0.6676, 0.5603], ["Si", 0.828, 0.1652, 0.5561], ["C", 0.1643, 0.6722, 0.5481], ["C", 0.338, 0.002, 0.5454], ["C", 0.1639, 0.1661, 0.546], ["C", 0.3331, 0.5017, 0.5472], ["C", 0.4964, 0.829, 0.5464], ["C", 0.499, 0.3354, 0.5464], ["C", 0.6689, 0.6661, 0.5481], ["C", 0.8303, 0.9988, 0.5458], ["C", 0.6651, 0.1684, 0.5449], ["C", 0.8283, 0.496, 0.5458], ["C", 0.999, 0.8368, 0.5459], ["C", 0.0002, 0.3327, 0.5455], ["Si", 0.1666, 0.6684, 0.5077], ["Si", 0.3341, 0.9998, 0.5068], ["Si", 0.166, 0.1666, 0.507], ["Si", 0.3341, 0.5009, 0.5086], ["Si", 0.4998, 0.8317, 0.5081], ["Si", 0.5001, 0.334, 0.5073], ["Si", 0.6671, 0.6673, 0.5088], ["Si", 0.8319, 0.9981, 0.5076], ["Si", 0.6661, 0.1669, 0.5071], ["Si", 0.8315, 0.4988, 0.507], ["Si", 0.9993, 0.834, 0.5079], ["Si", 0.0003, 0.333, 0.5066], ["C", 0.1667, 0.5, 0.4947], ["C", 0.3333, 0.8333, 0.4947], ["C", 0.1667, 1.0, 0.4947], ["C", 0.3333, 0.3333, 0.4947], ["C", 0.5, 0.6667, 0.4947], ["C", 0.5, 0.1667, 0.4947], ["C", 0.6667, 0.5, 0.4947], ["C", 0.8333, 0.8333, 0.4947], ["C", 0.6667, 1.0, 0.4947], ["C", 0.8333, 0.3333, 0.4947], ["C", 0.0, 0.6667, 0.4947], ["C", 0.0, 0.1667, 0.4947], ["Si", 0.1667, 0.5, 0.4561], ["Si", 0.3333, 0.8333, 0.4561], ["Si", 0.1667, 1.0, 0.4561], ["Si", 0.3333, 0.3333, 0.4561], ["Si", 0.5, 0.6667, 0.4561], ["Si", 0.5, 0.1667, 0.4561], ["Si", 0.6667, 0.5, 0.4561], ["Si", 0.8333, 0.8333, 0.4561], ["Si", 0.6667, 1.0, 0.4561], ["Si", 0.8333, 0.3333, 0.4561], ["Si", 0.0, 0.6667, 0.4561], ["Si", 0.0, 0.1667, 0.4561], ["C", 0.1667, 0.6667, 0.4432], ["C", 0.3333, 0.0, 0.4432], ["C", 0.1667, 0.1667, 0.4432], ["C", 0.3333, 0.5, 0.4432], ["C", 0.5, 0.8333, 0.4432], ["C", 0.5, 0.3333, 0.4432], ["C", 0.6667, 0.6667, 0.4432], ["C", 0.8333, 0.0, 0.4432], ["C", 0.6667, 0.1667, 0.4432], ["C", 0.8333, 0.5, 0.4432], ["C", 0.0, 0.8333, 0.4432], ["C", 0.0, 0.3333, 0.4432], ["Si", 0.1667, 0.6667, 0.4047], ["Si", 0.3333, 0.0, 0.4047], ["Si", 0.1667, 0.1667, 0.4047], ["Si", 0.3333, 0.5, 0.4047], ["Si", 0.5, 0.8333, 0.4047], ["Si", 0.5, 0.3333, 0.4047], ["Si", 0.6667, 0.6667, 0.4047], ["Si", 0.8333, 0.0, 0.4047], ["Si", 0.6667, 0.1667, 0.4047], ["Si", 0.8333, 0.5, 0.4047], ["Si", 0.0, 0.8333, 0.4047], ["Si", 0.0, 0.3333, 0.4047], ["C", 1.0, 0.5, 0.392], ["C", 0.1667, 0.8333, 0.392], ["C", 0.0, 0.0, 0.392], ["C", 0.1667, 0.3333, 0.392], ["C", 0.3333, 0.6667, 0.392], ["C", 0.3333, 0.1667, 0.392], ["C", 0.5, 0.5, 0.392], ["C", 0.6667, 0.8333, 0.392], ["C", 0.5, 1.0, 0.392], ["C", 0.6667, 0.3333, 0.392], ["C", 0.8333, 0.6667, 0.392], ["C", 0.8333, 0.1667, 0.392], ["Si", 1.0, 0.5, 0.3534], ["Si", 0.1667, 0.8333, 0.3534], ["Si", 0.0, 0.0, 0.3534], ["Si", 0.1667, 0.3333, 0.3534], ["Si", 0.3333, 0.6667, 0.3534], ["Si", 0.3333, 0.1667, 0.3534], ["Si", 0.5, 0.5, 0.3534], ["Si", 0.6667, 0.8333, 0.3534], ["Si", 0.5, 1.0, 0.3534], ["Si", 0.6667, 0.3333, 0.3534], ["Si", 0.8333, 0.6667, 0.3534], ["Si", 0.8333, 0.1667, 0.3534], ["C", 0.1667, 0.6667, 0.3406], ["C", 0.3333, 0.0, 0.3406], ["C", 0.1667, 0.1667, 0.3406], ["C", 0.3333, 0.5, 0.3406], ["C", 0.5, 0.8333, 0.3406], ["C", 0.5, 0.3333, 0.3406], ["C", 0.6667, 0.6667, 0.3406], ["C", 0.8333, 0.0, 0.3406], ["C", 0.6667, 0.1667, 0.3406], ["C", 0.8333, 0.5, 0.3406], ["C", 0.0, 0.8333, 0.3406], ["C", 0.0, 0.3333, 0.3406], ["H", 0.1667, 0.6667, 0.3187], ["H", 0.3333, 0.0, 0.3187], ["H", 0.1667, 0.1667, 0.3187], ["H", 0.3333, 0.5, 0.3187], ["H", 0.5, 0.8333, 0.3187], ["H", 0.5, 0.3333, 0.3187], ["H", 0.6667, 0.6667, 0.3187], ["H", 0.8333, 0.0, 0.3187], ["H", 0.6667, 0.1667, 0.3187], ["H", 0.8333, 0.5, 0.3187], ["H", 0.0, 0.8333, 0.3187], ["H", 0.0, 0.3333, 0.3187], ["Si", 0.0037, 0.5208, 0.004], ["Si", 0.1438, 0.812, 0.0028], ["Si", 0.0034, 0.9943, 0.9964], ["Si", 0.1669, 0.3331, 0.0004], ["Si", 0.3328, 0.6673, 0.9974], ["Si", 0.3353, 0.1728, 0.9989], ["Si", 0.5072, 0.5005, 0.9992], ["Si", 0.6686, 0.8395, 0.9975], ["Si", 0.4902, 0.9931, 0.9989], ["Si", 0.6646, 0.326, 0.0019], ["Si", 0.8554, 0.666, 0.0024], ["Si", 0.838, 0.1713, 0.9977], ["C", 0.1762, 0.669, 0.0155], ["C", 0.3233, 0.9955, 0.0109], ["C", 0.166, 0.1662, 0.0119], ["C", 0.3381, 0.5011, 0.0116], ["C", 0.4994, 0.8315, 0.0118], ["C", 0.5022, 0.3339, 0.0132], ["C", 0.6761, 0.67, 0.0096], ["C", 0.8379, 0.0038, 0.0107], ["C", 0.6645, 0.1598, 0.0121], ["C", 0.8264, 0.4912, 0.0156], ["C", 0.9987, 0.8373, 0.016], ["C", 0.0015, 0.3415, 0.0113], ["Si", 0.1695, 0.6674, 0.0527], ["Si", 0.3301, 0.9983, 0.0506], ["Si", 0.1662, 0.1658, 0.0505], ["Si", 0.3347, 0.5005, 0.0506], ["Si", 0.4999, 0.8329, 0.0504], ["Si", 0.4997, 0.3334, 0.0514], ["Si", 0.6693, 0.6678, 0.0503], ["Si", 0.8342, 0.0009, 0.0498], ["Si", 0.6662, 0.1642, 0.0508], ["Si", 0.8314, 0.498, 0.0529], ["Si", 0.9998, 0.8351, 0.0527], ["Si", 0.9998, 0.3348, 0.0509], ["C", 0.1667, 0.5, 0.0641], ["C", 0.3333, 0.8333, 0.0641], ["C", 0.1667, 1.0, 0.0641], ["C", 0.3333, 0.3333, 0.0641], ["C", 0.5, 0.6667, 0.0641], ["C", 0.5, 0.1667, 0.0641], ["C", 0.6667, 0.5, 0.0641], ["C", 0.8333, 0.8333, 0.0641], ["C", 0.6667, 1.0, 0.0641], ["C", 0.8333, 0.3333, 0.0641], ["C", 0.0, 0.6667, 0.0641], ["C", 0.0, 0.1667, 0.0641], ["Si", 0.1667, 0.5, 0.1027], ["Si", 0.3333, 0.8333, 0.1027], ["Si", 0.1667, 1.0, 0.1027], ["Si", 0.3333, 0.3333, 0.1027], ["Si", 0.5, 0.6667, 0.1027], ["Si", 0.5, 0.1667, 0.1027], ["Si", 0.6667, 0.5, 0.1027], ["Si", 0.8333, 0.8333, 0.1027], ["Si", 0.6667, 1.0, 0.1027], ["Si", 0.8333, 0.3333, 0.1027], ["Si", 0.0, 0.6667, 0.1027], ["Si", 0.0, 0.1667, 0.1027], ["C", 0.1667, 0.6667, 0.1155], ["C", 0.3333, 0.0, 0.1155], ["C", 0.1667, 0.1667, 0.1155], ["C", 0.3333, 0.5, 0.1155], ["C", 0.5, 0.8333, 0.1155], ["C", 0.5, 0.3333, 0.1155], ["C", 0.6667, 0.6667, 0.1155], ["C", 0.8333, 0.0, 0.1155], ["C", 0.6667, 0.1667, 0.1155], ["C", 0.8333, 0.5, 0.1155], ["C", 0.0, 0.8333, 0.1155], ["C", 0.0, 0.3333, 0.1155], ["Si", 0.1667, 0.6667, 0.154], ["Si", 0.3333, 0.0, 0.154], ["Si", 0.1667, 0.1667, 0.154], ["Si", 0.3333, 0.5, 0.154], ["Si", 0.5, 0.8333, 0.154], ["Si", 0.5, 0.3333, 0.154], ["Si", 0.6667, 0.6667, 0.154], ["Si", 0.8333, 0.0, 0.154], ["Si", 0.6667, 0.1667, 0.154], ["Si", 0.8333, 0.5, 0.154], ["Si", 0.0, 0.8333, 0.154], ["Si", 0.0, 0.3333, 0.154], ["C", 1.0, 0.5, 0.1667], ["C", 0.1667, 0.8333, 0.1667], ["C", 0.0, 0.0, 0.1667], ["C", 0.1667, 0.3333, 0.1667], ["C", 0.3333, 0.6667, 0.1667], ["C", 0.3333, 0.1667, 0.1667], ["C", 0.5, 0.5, 0.1667], ["C", 0.6667, 0.8333, 0.1667], ["C", 0.5, 1.0, 0.1667], ["C", 0.6667, 0.3333, 0.1667], ["C", 0.8333, 0.6667, 0.1667], ["C", 0.8333, 0.1667, 0.1667], ["Si", 1.0, 0.5, 0.2054], ["Si", 0.1667, 0.8333, 0.2054], ["Si", 0.0, 0.0, 0.2054], ["Si", 0.1667, 0.3333, 0.2054], ["Si", 0.3333, 0.6667, 0.2054], ["Si", 0.3333, 0.1667, 0.2054], ["Si", 0.5, 0.5, 0.2054], ["Si", 0.6667, 0.8333, 0.2054], ["Si", 0.5, 1.0, 0.2054], ["Si", 0.6667, 0.3333, 0.2054], ["Si", 0.8333, 0.6667, 0.2054], ["Si", 0.8333, 0.1667, 0.2054], ["C", 0.1667, 0.6667, 0.2182], ["C", 0.3333, 0.0, 0.2182], ["C", 0.1667, 0.1667, 0.2182], ["C", 0.3333, 0.5, 0.2182], ["C", 0.5, 0.8333, 0.2182], ["C", 0.5, 0.3333, 0.2182], ["C", 0.6667, 0.6667, 0.2182], ["C", 0.8333, 0.0, 0.2182], ["C", 0.6667, 0.1667, 0.2182], ["C", 0.8333, 0.5, 0.2182], ["C", 0.0, 0.8333, 0.2182], ["C", 0.0, 0.3333, 0.2182], ["H", 0.1667, 0.6667, 0.24], ["H", 0.3333, 0.0, 0.24], ["H", 0.1667, 0.1667, 0.24], ["H", 0.3333, 0.5, 0.24], ["H", 0.5, 0.8333, 0.24], ["H", 0.5, 0.3333, 0.24], ["H", 0.6667, 0.6667, 0.24], ["H", 0.8333, 0.0, 0.24], ["H", 0.6667, 0.1667, 0.24], ["H", 0.8333, 0.5, 0.24], ["H", 0.0, 0.8333, 0.24], ["H", 0.0, 0.3333, 0.24], ["O", 0.8204, 0.1635, 0.5896], ["N", 0.8257, 0.2659, 0.6905], ["O", 0.2019, 0.021, 0.732], ["O", 0.9179, 0.8161, 0.643], ["O", 0.5741, 0.9372, 0.8892], ["N", 0.3088, 0.4716, 0.9159], ["Ti", 0.9534, 0.4165, 0.6636], ["Sr", 0.9073, 0.4459, 0.9453], ["N", 0.893, 0.5536, 0.6625], ["Sr", 0.3318, 0.4985, 0.6275], ["O", 0.8718, 0.6555, 0.592], ["N", 0.4988, 0.2023, 0.9153], ["Sr", 0.04, 0.1645, 0.9323], ["O", 0.2946, 0.4655, 0.766], ["N", 0.3086, 0.6524, 0.9625], ["N", 0.5799, 0.9993, 0.6455], ["O", 0.1489, 0.5183, 0.667], ["Sr", 0.784, 0.7479, 0.941], ["O", 0.4959, 0.2679, 0.7257], ["Sr", 0.3193, 0.159, 0.6902], ["Ti", 0.0678, 0.8377, 0.7271], ["O", 0.1694, 0.9753, 0.8479], ["O", 0.4974, 0.4935, 0.5944], ["Sr", 0.2423, 0.9577, 0.9452], ["Ti", 0.7311, 0.5727, 0.8344], ["Sr", 0.8791, 0.8795, 0.8004], ["O", 0.8414, 0.2178, 0.8858], ["Ti", 0.7852, 0.8105, 0.732], ["O", 0.657, 0.8392, 0.5938], ["N", 0.9387, 0.8369, 0.7013], ["Sr", 0.1598, 0.4771, 0.7182], ["O", 0.5097, 0.4973, 0.9648], ["O", 0.3347, 0.3972, 0.6977], ["Ti", 0.206, 0.1493, 0.8366], ["O", 0.6288, 0.6418, 0.8157], ["O", 0.0035, 0.2327, 0.7373], ["N", 0.6434, 0.6373, 0.7185], ["O", 0.4896, 0.0193, 0.698], ["O", 0.5568, 0.2576, 0.6626], ["Ti", 0.3313, 0.4957, 0.9517], ["Ti", 0.7661, 0.0227, 0.88], ["Sr", 0.5517, 0.5543, 0.7687], ["O", 0.4537, 0.2077, 0.7856], ["Ti", 0.0049, 0.7531, 0.6716], ["O", 0.5258, 0.0068, 0.5907], ["Ti", 0.543, 0.3306, 0.9424], ["O", 0.4128, 0.2578, 0.8426], ["Sr", 0.3844, 0.0253, 0.8773], ["O", 0.7064, 0.3768, 0.8274], ["N", 0.0146, 0.965, 0.9627], ["O", 0.8549, 0.1945, 0.964], ["O", 0.0995, 0.1361, 0.8064], ["O", 0.6475, 0.3255, 0.5932], ["Sr", 0.701, 0.3606, 0.8841], ["Sr", 0.722, 0.4592, 0.706], ["O", 0.4652, 0.9855, 0.9664], ["Sr", 0.6468, 0.0331, 0.9379], ["Sr", 0.5404, 0.8206, 0.83], ["O", 0.3082, 0.6578, 0.5944], ["Sr", 0.4328, 0.1208, 0.6198], ["O", 0.7535, 0.9621, 0.7159], ["Ti", 0.6215, 0.1376, 0.6746], ["O", 0.0895, 0.4992, 0.8096], ["N", 0.1841, 0.8993, 0.5943], ["O", 0.1548, 0.2423, 0.8599], ["O", 0.7023, 0.5852, 0.8704], ["Sr", 0.9183, 0.5549, 0.7833], ["O", 0.8517, 0.0555, 0.6334], ["Ti", 0.9787, 0.2144, 0.6128], ["O", 0.1669, 0.332, 0.967], ["Ti", 0.582, 0.251, 0.755], ["O", 0.8512, 0.9506, 0.9033], ["N", 0.9975, 0.6614, 0.9782], ["O", 0.6972, 0.8211, 0.7644], ["Ti", 0.6711, 0.9981, 0.6139], ["O", 0.7997, 0.9941, 0.8445], ["Sr", 0.6977, 0.5371, 0.6264], ["O", 0.3686, 0.7519, 0.7926], ["O", 0.5067, 0.0526, 0.8326], ["O", 0.1754, 0.8272, 0.8997], ["O", 0.675, 0.326, 0.9684], ["O", 0.6642, 0.8465, 0.9644], ["Sr", 0.9598, 0.8228, 0.8757], ["O", 0.1231, 0.7423, 0.702], ["Sr", 0.5115, 0.883, 0.7446], ["Ti", 0.5268, 0.2168, 0.8198], ["O", 0.1677, 0.8408, 0.6489], ["O", 0.3621, 0.1987, 0.9658], ["O", 0.402, 0.6871, 0.7103], ["Ti", 0.2263, 0.5751, 0.7819], ["O", 0.3399, 0.6671, 0.8587], ["Sr", 0.3423, 0.7958, 0.6734], ["O", 0.7214, 0.4855, 0.9259], ["O", 0.5364, 0.6401, 0.6604], ["O", 0.1273, 0.6095, 0.7563], ["O", 0.9287, 0.7817, 0.7558], ["N", 0.9199, 0.6957, 0.8274], ["Sr", 0.1981, 0.2062, 0.7595], ["O", 0.9931, 0.0106, 0.5927], ["N", 0.6911, 0.1584, 0.7499], ["O", 0.7072, 0.443, 0.7586], ["N", 0.1495, 0.3195, 0.5942], ["Sr", 0.7656, 0.8811, 0.669], ["Ti", 0.4782, 0.5826, 0.6961], ["Sr", 0.3285, 0.713, 0.9065], ["O", 0.9566, 0.3614, 0.628], ["Sr", 0.9747, 0.2652, 0.8344], ["O", 0.2043, 0.112, 0.637], ["Ti", 0.0801, 0.9458, 0.6212], ["Sr", 0.3928, 0.4714, 0.8698], ["Ti", 0.8236, 0.1591, 0.7246], ["Sr", 0.1857, 0.7372, 0.8343], ["Sr", 0.0863, 0.6447, 0.6143]]}, "definitions": "The barrier for holes is the channel's valence edge less the insulator's, and that for electrons is the insulator's conduction edge less the channel's. By our own rule, the glass's valence edge passes over one filled level for every 20 anions, which in oxides usually puts it 0.2 to 0.7 eV under the highest, and with nitrogen can put it further. Its conduction edge passes over up to as many empty levels that are spread over fewer than ten atoms.", "run_times": ["r²SCAN and HSE06 on the channel's crystal (8 atoms): 8 s on 16 vCPUs (Intel Xeon).", "melt, quench and vibrations of the glass with PET-MAD, 6 runs (102 atoms): 1,226 to 2,129 s each on 4 vCPUs (AMD EPYC, Intel Xeon).", "r²SCAN relaxation of the glass in the DFT code, 6 runs (102 atoms): 245 to 1,221 s each on 16 vCPUs (Intel Xeon).", "levels of the glass in the DFT code, once with HSE06 and twice with dielectric-dependent PBE0, 6 runs (102 atoms): 461 to 1,799 s each on 16 vCPUs (Intel Xeon).", "melt and quench of the insulator on the channel with PET-MAD, 10 runs (281 atoms): 796 to 1,442 s each on 16 vCPUs (AMD EPYC, Intel Xeon).", "r²SCAN relaxation of the stack in the DFT code, 10 runs (377 atoms): 291 to 972 s each on 16 vCPUs (Intel Xeon)."]}